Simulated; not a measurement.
{"material": "In₀.₃₇₅Al₀.₆₂₅N/Al₀.₈₇₅Ga₀.₁₂₅N on GaN(0001)", "family": "junctions of wurtzite nitrides and oxides", "design": {"substrate": "GaN", "face": "0001", "first": "In0.375Al0.625N", "second": "Al0.875Ga0.125N"}, "junction": "In₀.₃₇₅Al₀.₆₂₅N/Al₀.₈₇₅Ga₀.₁₂₅N on GaN(0001)", "substrate": "GaN", "face": "0001", "method": "VASP 6.6.1, with our DFT code for larger cells. Each layer is strained to the substrate's lattice and relaxed in r²SCAN+rVV10. Its band edges are HSE06's, plus the shift that spin–orbit coupling gives the valence edge in r²SCAN. A superlattice of the two, relaxed in r²SCAN, lines them up. An alloy's conduction edge is the centre of its lowest unfolded valley. For the first layer, our DFT code then relaxed the small cell and several random ones of 256 atoms in r²SCAN+rVV10, under the same strain, and calculated their levels in HSE06. The random cells' mean edges take the place of the small cell's. They are lined up with that cell by the mean potential at their atoms. The two programs' energies are matched at the small cell's highest filled and lowest empty levels, and our DFT code's unfolded weights are scaled to match VASP's in the small cell. The superlattice, the spin–orbit shift and the structures that are shown are the small cell's.", "check_against_measurements": {"summary": "Against ten measured wurtzite junctions, all with GaN or ZnO as one side, changes in the barrier for holes were worse than predicting none. That comes from ScAlN on GaN, which missed a second-hand value (Jin et al., 2020, as quoted by Lonergan et al., 2026) by 0.79 eV. Our DFT code gives the same barrier within 0.01, and the cause is unchecked. Scandium was left out of these rules after that was seen. The other nine missed by 0.07 on average, where their measured barriers average only 0.11 and none is over 0.25, so they miss the bar too. Of four barriers for electrons, two came out at about half the measured value, and one at over twice it. Larger barriers are unchecked, and the gaps weren't scored.", "properties": {"barrier for electrons": {"bar": "missed, with only four measured junctions against the six needed, which were 0.18 eV off on barriers that average 0.33", "least_change_taken_as_resolved": "0.35 eV"}, "barrier for holes": {"bar": "missed, with an error in a change of 0.25 eV, or 0.09 without one junction with scandium, where predicting no change has 0.17 and the bar is half of that", "least_change_taken_as_resolved": "0.35 eV"}}, "failed": {"barrier for holes, counting one junction with scandium, which was then left out of the family": "an error in a change of 0.25 eV, against a bar of 0.09 and 0.17 for predicting no change"}}, "limits": "The atoms are at rest and the interfaces abrupt. Each layer is taken as coherent and uniform, whether or not it could be grown so. This method's gaps are mostly too small, by up to about 0.3 eV in cubic III–V compounds, 0.5 in cubic II–VI ones and 0.9 in ZnO, so it can close a narrow gap that is really open. On this polar face the layers' polarisation gives them fields. The barriers are the steps at the interfaces, without those. In the first layer, the small cell lines indium up in a chain, which tends to lift and split its top valence levels. That is why the edges are from larger cells. The splitting and the structures that are shown, the superlattice's too, have the chain, and aren't the random alloy's. The random cells' standard errors are only from the scatter between them, and their edges aren't known to have converged with their size. In the first layer, the highest level of some random cells is a tail state with little of Γ's weight, and their band itself lies lower. The alloy of the second layer has only its small cell. An alloy's small cell can split its top valence bands without any strain, which lifts its valence edge. The small cell also mixes the valleys, so the conduction edge can lie 0.3 eV or more above the cell's lowest level, and is then uncertain by about 0.1. The line-up is the mean over two cuts of the alloy's cell, of which the first is shown. The check against measurements was made without the larger cells, so it doesn't test that step.", "definition": "A barrier is the step in energy that a carrier meets in passing from the first layer into the second, as the mean of the superlattice's two interfaces. For electrons it is the second layer's conduction edge less the first's, and for holes the first layer's valence edge less the second's.", "barriers_eV": {"HSE06": {"electrons": 1.563, "holes": 0.359}, "HSE06 with spin–orbit coupling": {"electrons": 1.563, "holes": 0.355}}, "alignment_as_calculated": "of type I, with both carriers in the first layer", "fields_along_0001_in_the_superlattices_layers_MV_per_cm": [-7.1, 5.3], "first_layer": {"material": "In0.375Al0.625N", "cell": "one special quasirandom structure of 32 atoms, and 12 random cells of 256 for its edges", "unstrained_a_by_Vegards_law_A": 3.267, "mean_strain_in_plane_percent": -2.6, "strain_along_growth_axis_percent": 2.07, "mean_tensile_stress_in_plane_GPa": -9.8, "mean_bond_lengths_A": {"Al–N": 1.901, "In–N": 2.098}, "band_gap_eV": {"HSE06": 2.877, "HSE06 with spin–orbit coupling": 2.882}, "standard_errors_of_the_random_cells_mean_eV": {"valence_edge": 0.026, "conduction_edge": 0.007, "gap": 0.031}, "small_cells_HSE06_valleys_above_its_own_conduction_edge_eV": {"Γ": [0.0], "U": [2.12, 2.1, 2.11], "K": [2.55], "M": [2.95, 2.96, 3.04]}, "small_cells_r2SCAN_splitting_of_top_two_valence_bands_by_strain_and_its_low_symmetry_eV": 0.041, "small_cells_own_highest_level_above_the_valence_edge_eV": 0.135, "structure_before_relaxing": {"cell_A": [[6.364, 0.0, 0.0], [-3.182, 5.511, 0.0], [0.0, 0.0, 10.665]], "symbols": ["In", "N", "Al", "N", "Al", "N", "In", "N", "Al", "N", "In", "N", "Al", "N", "Al", "N", "Al", "N", "Al", "N", "Al", "N", "In", "N", "Al", "N", "Al", "N", "In", "N", "In", "N"], "positions_A": [[0.0, 1.837, 1.333], [0.0, 1.837, 3.333], [1.591, 0.919, 4.0], [1.591, 0.919, 0.667], [0.0, 1.837, 6.666], [0.0, 1.837, 8.666], [1.591, 0.919, 9.332], [1.591, 0.919, 5.999], [-1.591, 4.593, 1.333], [-1.591, 4.593, 3.333], [0.0, 3.674, 4.0], [0.0, 3.674, 0.667], [-1.591, 4.593, 6.666], [-1.591, 4.593, 8.666], [0.0, 3.674, 9.332], [0.0, 3.674, 5.999], [3.182, 1.837, 1.333], [3.182, 1.837, 3.333], [4.773, 0.919, 4.0], [4.773, 0.919, 0.667], [3.182, 1.837, 6.666], [3.182, 1.837, 8.666], [4.773, 0.919, 9.332], [4.773, 0.919, 5.999], [1.591, 4.593, 1.333], [1.591, 4.593, 3.333], [3.182, 3.674, 4.0], [3.182, 3.674, 0.667], [1.591, 4.593, 6.666], [1.591, 4.593, 8.666], [3.182, 3.674, 9.332], [3.182, 3.674, 5.999]]}, "structure_after_relaxing": {"cell_A": [[6.364, 0.0, 0.0], [-3.182, 5.511, 0.0], [0.0, 0.0, 10.716]], "symbols": ["In", "N", "Al", "N", "Al", "N", "In", "N", "Al", "N", "In", "N", "Al", "N", "Al", "N", "Al", "N", "Al", "N", "Al", "N", "In", "N", "Al", "N", "Al", "N", "In", "N", "In", "N"], "positions_A": [[0.008, 1.855, 1.42], [0.012, 1.689, 3.514], [1.591, 0.891, 4.064], [1.73, 0.857, 0.769], [-0.011, 1.829, 6.64], [-0.012, 1.976, 8.561], [1.614, 0.923, 9.341], [1.591, 0.894, 5.998], [-1.586, 4.609, 1.392], [-1.698, 4.679, 3.277], [-0.011, 3.7, 4.064], [-0.028, 3.817, 0.605], [-1.595, 4.57, 6.647], [-1.496, 4.513, 8.54], [-0.036, 3.678, 9.337], [-0.107, 3.606, 6.138], [3.167, 1.819, 1.497], [3.17, 1.823, 3.412], [4.774, 0.91, 4.026], [4.624, 0.866, 0.835], [3.201, 1.847, 6.518], [3.184, 1.871, 8.37], [4.736, 0.965, 9.425], [4.786, 1.03, 5.917], [1.562, 4.599, 1.389], [1.7, 4.663, 3.299], [3.199, 3.689, 3.95], [3.177, 3.654, 0.922], [1.639, 4.585, 6.715], [1.485, 4.517, 8.807], [3.218, 3.635, 9.487], [3.321, 3.622, 5.854]]}}, "second_layer": {"material": "Al0.875Ga0.125N", "cell": "one special quasirandom structure of 32 atoms", "unstrained_a_by_Vegards_law_A": 3.112, "mean_strain_in_plane_percent": 2.25, "strain_along_growth_axis_percent": -1.19, "mean_tensile_stress_in_plane_GPa": 10.2, "mean_bond_lengths_A": {"Al–N": 1.911, "Ga–N": 1.963}, "band_gap_eV": {"HSE06": 4.8, "HSE06 with spin–orbit coupling": 4.799}, "HSE06_valleys_above_conduction_edge_eV": {"Γ": [0.0], "U": [1.2, 1.2, 1.2], "K": [1.54], "M": [1.73, 1.72, 1.73]}, "r2SCAN_splitting_of_top_two_valence_bands_by_strain_and_the_cells_low_symmetry_eV": 0.385, "structure_before_relaxing": {"cell_A": [[6.364, 0.0, 0.0], [-3.182, 5.511, 0.0], [0.0, 0.0, 9.86]], "symbols": ["Al", "N", "Al", "N", "Al", "N", "Al", "N", "Al", "N", "Al", "N", "Al", "N", "Al", "N", "Al", "N", "Al", "N", "Al", "N", "Ga", "N", "Al", "N", "Al", "N", "Ga", "N", "Al", "N"], "positions_A": [[0.0, 1.837, 1.232], [0.0, 1.837, 3.081], [1.591, 0.919, 3.697], [1.591, 0.919, 0.616], [0.0, 1.837, 6.162], [0.0, 1.837, 8.011], [1.591, 0.919, 8.627], [1.591, 0.919, 5.546], [-1.591, 4.593, 1.232], [-1.591, 4.593, 3.081], [0.0, 3.674, 3.697], [0.0, 3.674, 0.616], [-1.591, 4.593, 6.162], [-1.591, 4.593, 8.011], [0.0, 3.674, 8.627], [0.0, 3.674, 5.546], [3.182, 1.837, 1.232], [3.182, 1.837, 3.081], [4.773, 0.919, 3.697], [4.773, 0.919, 0.616], [3.182, 1.837, 6.162], [3.182, 1.837, 8.011], [4.773, 0.919, 8.627], [4.773, 0.919, 5.546], [1.591, 4.593, 1.232], [1.591, 4.593, 3.081], [3.182, 3.674, 3.697], [3.182, 3.674, 0.616], [1.591, 4.593, 6.162], [1.591, 4.593, 8.011], [3.182, 3.674, 8.627], [3.182, 3.674, 5.546]]}, "structure_after_relaxing": {"cell_A": [[6.364, 0.0, 0.0], [-3.182, 5.511, 0.0], [0.0, 0.0, 9.873]], "symbols": ["Al", "N", "Al", "N", "Al", "N", "Al", "N", "Al", "N", "Al", "N", "Al", "N", "Al", "N", "Al", "N", "Al", "N", "Al", "N", "Ga", "N", "Al", "N", "Al", "N", "Ga", "N", "Al", "N"], "positions_A": [[0.007, 1.839, 1.217], [0.006, 1.837, 3.116], [1.591, 0.917, 3.673], [1.591, 0.919, 0.645], [0.003, 1.838, 6.129], [0.036, 1.859, 8.033], [1.591, 0.919, 8.61], [1.591, 0.915, 5.579], [-1.591, 4.594, 1.206], [-1.591, 4.596, 3.106], [-0.004, 3.674, 3.661], [-0.003, 3.672, 0.653], [-1.591, 4.593, 6.14], [-1.591, 4.593, 8.054], [-0.006, 3.672, 8.621], [-0.039, 3.656, 5.559], [3.175, 1.839, 1.217], [3.176, 1.837, 3.116], [4.773, 0.921, 3.658], [4.773, 0.921, 0.711], [3.179, 1.838, 6.129], [3.146, 1.859, 8.033], [4.773, 0.926, 8.623], [4.773, 0.959, 5.562], [1.591, 4.586, 1.213], [1.591, 4.589, 3.117], [3.186, 3.674, 3.661], [3.185, 3.672, 0.653], [1.591, 4.59, 6.132], [1.591, 4.553, 8.09], [3.188, 3.672, 8.621], [3.221, 3.656, 5.559]]}}, "superlattice_before_relaxing": {"cell_A": [[6.364, 0.0, 0.0], [-3.182, 5.511, 0.0], [0.0, 0.0, 30.883]], "symbols": ["In", "N", "Al", "N", "Al", "N", "In", "N", "Al", "N", "In", "N", "Al", "N", "Al", "N", "Al", "N", "Al", "N", "Al", "N", "In", "N", "Al", "N", "Al", "N", "In", "N", "In", "N", "In", "N", "Al", "N", "Al", "N", "In", "N", "Al", "N", "Al", "N", "Al", "N", "Al", "N", "Al", "N", "Al", "N", "Al", "N", "Al", "N", "Al", "N", "Al", "N", "Al", "N", "Al", "N", "Al", "N", "Al", "N", "Al", "N", "Ga", "N", "Al", "N", "Al", "N", "Ga", "N", "Al", "N", "Al", "N", "Al", "N", "Al", "N", "Al", "N", "Al", "N", "Al", "N", "Al", "N", "Al", "N"], "positions_A": [[0.008, 1.855, 1.42], [0.012, 1.689, 3.514], [1.591, 0.891, 4.064], [1.73, 0.857, 0.769], [-0.011, 1.829, 6.64], [-0.012, 1.976, 8.561], [1.614, 0.923, 9.341], [1.591, 0.894, 5.998], [-1.586, 4.609, 1.392], [-1.698, 4.679, 3.277], [-0.011, 3.7, 4.064], [-0.028, 3.817, 0.605], [-1.595, 4.57, 6.647], [-1.496, 4.513, 8.54], [-0.036, 3.678, 9.337], [-0.107, 3.606, 6.138], [3.167, 1.819, 1.497], [3.17, 1.823, 3.412], [4.774, 0.91, 4.026], [4.624, 0.866, 0.835], [3.201, 1.847, 6.518], [3.184, 1.871, 8.37], [4.736, 0.965, 9.425], [4.786, 1.03, 5.917], [1.562, 4.599, 1.389], [1.7, 4.663, 3.299], [3.199, 3.689, 3.95], [3.177, 3.654, 0.922], [1.639, 4.585, 6.715], [1.485, 4.517, 8.807], [3.218, 3.635, 9.487], [3.321, 3.622, 5.854], [0.008, 1.855, 12.136], [0.012, 1.689, 14.23], [1.591, 0.891, 14.78], [1.73, 0.857, 11.485], [-1.586, 4.609, 12.108], [-1.698, 4.679, 13.992], [-0.011, 3.7, 14.779], [-0.028, 3.817, 11.32], [3.167, 1.819, 12.213], [3.17, 1.823, 14.128], [4.774, 0.91, 14.741], [4.624, 0.866, 11.551], [1.562, 4.599, 12.105], [1.7, 4.663, 14.014], [3.199, 3.689, 14.666], [3.177, 3.654, 11.638], [0.007, 1.839, 17.29], [0.006, 1.837, 19.189], [1.591, 0.917, 19.746], [1.591, 0.919, 16.718], [0.003, 1.838, 22.203], [0.036, 1.859, 24.106], [1.591, 0.919, 24.683], [1.591, 0.915, 21.653], [-1.591, 4.594, 17.279], [-1.591, 4.596, 19.18], [-0.004, 3.674, 19.735], [-0.003, 3.672, 16.727], [-1.591, 4.593, 22.214], [-1.591, 4.593, 24.128], [-0.006, 3.672, 24.695], [-0.039, 3.656, 21.632], [3.175, 1.839, 17.29], [3.176, 1.837, 19.189], [4.773, 0.921, 19.731], [4.773, 0.921, 16.785], [3.179, 1.838, 22.203], [3.146, 1.859, 24.106], [4.773, 0.926, 24.696], [4.773, 0.959, 21.635], [1.591, 4.586, 17.286], [1.591, 4.589, 19.191], [3.186, 3.674, 19.735], [3.185, 3.672, 16.727], [1.591, 4.59, 22.205], [1.591, 4.553, 24.164], [3.188, 3.672, 24.695], [3.221, 3.656, 21.632], [0.007, 1.839, 27.164], [0.006, 1.837, 29.062], [1.591, 0.917, 29.619], [1.591, 0.919, 26.591], [-1.591, 4.594, 27.152], [-1.591, 4.596, 29.053], [-0.004, 3.674, 29.608], [-0.003, 3.672, 26.6], [3.175, 1.839, 27.164], [3.176, 1.837, 29.062], [4.773, 0.921, 29.604], [4.773, 0.921, 26.658], [1.591, 4.586, 27.159], [1.591, 4.589, 29.064], [3.186, 3.674, 29.608], [3.185, 3.672, 26.6]]}, "superlattice_after_relaxing": {"cell_A": [[6.364, 0.0, 0.0], [-3.182, 5.511, 0.0], [0.0, 0.0, 30.883]], "symbols": ["In", "N", "Al", "N", "Al", "N", "In", "N", "Al", "N", "In", "N", "Al", "N", "Al", "N", "Al", "N", "Al", "N", "Al", "N", "In", "N", "Al", "N", "Al", "N", "In", "N", "In", "N", "In", "N", "Al", "N", "Al", "N", "In", "N", "Al", "N", "Al", "N", "Al", "N", "Al", "N", "Al", "N", "Al", "N", "Al", "N", "Al", "N", "Al", "N", "Al", "N", "Al", "N", "Al", "N", "Al", "N", "Al", "N", "Al", "N", "Ga", "N", "Al", "N", "Al", "N", "Ga", "N", "Al", "N", "Al", "N", "Al", "N", "Al", "N", "Al", "N", "Al", "N", "Al", "N", "Al", "N", "Al", "N"], "positions_A": [[0.019, 1.825, 1.367], [0.028, 1.703, 3.476], [1.611, 0.908, 4.0], [1.743, 0.86, 0.687], [-0.0, 1.842, 6.581], [-0.007, 1.984, 8.527], [1.612, 0.927, 9.315], [1.604, 0.905, 5.958], [-1.584, 4.625, 1.341], [-1.697, 4.694, 3.237], [0.009, 3.72, 3.981], [0.017, 3.831, 0.736], [-1.584, 4.581, 6.593], [-1.492, 4.521, 8.508], [-0.035, 3.684, 9.296], [-0.099, 3.617, 6.081], [3.194, 1.829, 1.374], [3.194, 1.838, 3.335], [4.791, 0.931, 3.977], [4.653, 0.86, 0.695], [3.208, 1.855, 6.483], [3.182, 1.872, 8.348], [4.742, 0.97, 9.384], [4.792, 1.044, 5.884], [1.617, 4.622, 1.353], [1.739, 4.688, 3.269], [3.219, 3.696, 3.905], [3.196, 3.673, 0.768], [1.644, 4.594, 6.66], [1.486, 4.523, 8.775], [3.22, 3.643, 9.446], [3.329, 3.626, 5.826], [-0.014, 1.857, 12.124], [-0.019, 1.691, 14.246], [1.578, 0.892, 14.745], [1.712, 0.858, 11.488], [-1.603, 4.605, 12.092], [-1.723, 4.665, 14.002], [-0.02, 3.706, 14.776], [-0.044, 3.817, 11.308], [3.156, 1.824, 12.188], [3.158, 1.827, 14.125], [4.745, 0.889, 14.734], [4.61, 0.869, 11.53], [1.548, 4.599, 12.068], [1.679, 4.658, 13.989], [3.159, 3.688, 14.667], [3.164, 3.656, 11.617], [-0.015, 1.792, 17.279], [-0.01, 1.803, 19.178], [1.581, 0.907, 19.764], [1.586, 0.888, 16.662], [-0.002, 1.833, 22.238], [0.036, 1.856, 24.139], [1.589, 0.915, 24.745], [1.588, 0.91, 21.666], [-1.627, 4.586, 17.304], [-1.621, 4.589, 19.19], [-0.015, 3.657, 19.723], [-0.015, 3.662, 16.892], [-1.593, 4.584, 22.246], [-1.589, 4.59, 24.158], [-0.006, 3.667, 24.754], [-0.045, 3.645, 21.629], [3.167, 1.825, 17.242], [3.17, 1.828, 19.155], [4.761, 0.912, 19.762], [4.747, 0.887, 16.659], [3.173, 1.829, 22.253], [3.146, 1.853, 24.149], [4.777, 0.923, 24.76], [4.763, 0.953, 21.657], [1.597, 4.585, 17.307], [1.598, 4.587, 19.199], [3.175, 3.659, 19.77], [3.165, 3.67, 16.621], [1.579, 4.58, 22.245], [1.589, 4.549, 24.199], [3.189, 3.67, 24.747], [3.213, 3.642, 21.658], [0.011, 1.843, 27.262], [0.013, 1.847, 29.172], [1.627, 0.915, 29.698], [1.593, 0.92, 26.653], [-1.589, 4.59, 27.23], [-1.588, 4.592, 29.126], [0.012, 3.706, 29.722], [0.002, 3.671, 26.657], [3.182, 1.847, 27.231], [3.189, 1.855, 29.116], [4.758, 0.915, 29.696], [4.782, 0.922, 26.716], [1.601, 4.584, 27.235], [1.608, 4.588, 29.13], [3.192, 3.674, 29.728], [3.19, 3.675, 26.643]]}, "run_times": ["r²SCAN+rVV10 relaxation of the 32-atom cell in our DFT code (32 atoms): 16 s on 16 vCPUs (AMD EPYC).", "HSE06 levels of the 32-atom cell in our DFT code (32 atoms): 35 s on 16 vCPUs (Intel Xeon).", "r²SCAN+rVV10 relaxation of a random cell of 256 atoms in our DFT code, 12 runs (256 atoms): 134 to 460 s each on 32 vCPUs (AMD EPYC, Intel Xeon).", "HSE06 levels of a random cell of 256 atoms in our DFT code, 6 runs (256 atoms): 118 to 379 s each on 32 vCPUs (Intel Xeon).", "HSE06 levels of a random cell of 256 atoms in our DFT code, 6 runs (256 atoms): 13 to 16 s each on one H100."]}